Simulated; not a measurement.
{"formula": "V3NiC", "space_group": "P2_1/m", "property": "electric field gradients and quadrupole couplings", "method": {"name": "r²SCAN", "program": "our DFT code", "known_error": "In our tests on 74 crystals, none a known magnet or with a U, 83 quadrupole couplings lay typically 10% from the measured ones, but small ones can be far off, and in four salts with nearly degenerate d orbitals Fe's Mössbauer splittings were mostly 1.6 to 3 times too large."}, "notes": ["The gradients are for atoms at rest. Vzz is the tensor's principal value of largest size. A coupling is the size of eQVzz/h, for the isotope's tabulated quadrupole moment Q (Stone, IAEA, INDC(NDS)-0833, 2021). A site's number counts its element's sites in the structure's order.", "The gradient at Ni is less sure than the known error says. In our repeats of gradients over 0.3 × 10²¹ V/m² that passed our other checks, our DFT code's and VASP's sizes differed by over a quarter at 17 of 48 sites of Ni and 12 of 44 of Ir, against 4% of all others.", "The gradients are those of the magnetic state, whose order, uneven filling of the orbitals or slight distortion can give a site a gradient or an asymmetry that the structure's symmetry forbids. Where it makes a site's atoms differ, the largest is given. An NQR line leaves out the hyperfine field of that order, which would split it."], "caution": "Some of these results are doubtful; see the notes after them.", "values": {"sites": {"V1": {"Vzz_1e21_V_per_m2": -3.83, "asymmetry": 0.6, "Vzz_axis": "at 16° to its shortest bond (to C)", "isotope": "51V", "quadrupole_coupling_size_MHz": 4.82, "highest_NQR_line_MHz": 0.994}, "V2": {"Vzz_1e21_V_per_m2": 3.37, "asymmetry": 0.07, "Vzz_axis": "at 88° to its shortest bond (to C)", "isotope": "51V", "quadrupole_coupling_size_MHz": 4.23, "highest_NQR_line_MHz": 0.906}, "V3": {"Vzz_1e21_V_per_m2": -0.81, "asymmetry": 0.29, "Vzz_axis": "at 56° to its shortest bond (to C)", "isotope": "51V", "quadrupole_coupling_size_MHz": 1.02, "highest_NQR_line_MHz": 0.217}, "Ni": {"Vzz_1e21_V_per_m2": -2.49, "asymmetry": 0.07, "isotope": "61Ni", "quadrupole_coupling_size_MHz": 9.75, "highest_NQR_line_MHz": 4.88}, "C": {"Vzz_1e21_V_per_m2": 0.3, "asymmetry": 0.16}}}, "structure": {"cell": {"a": 5.452, "b": 2.874, "c": 7.721, "beta": 110.66}, "sites": [["V", "2e", 0.1038, 0.25, 0.418], ["V", "2e", 0.3099, 0.25, 0.8409], ["V", "2e", 0.8173, 0.25, 0.8639], ["Ni", "2e", 0.5488, 0.25, 0.3832], ["C", "2e", 0.9334, 0.25, 0.1406]], "relaxed_in": "r²SCAN", "starting_structure": "a calculated one from the Alexandria database"}, "ground_state": {"method": "r²SCAN", "program": "our DFT code", "energy_above_hull_meV_per_atom": 118, "magnetic_order": "ferromagnetic", "kind_of_order_is_decided_in_this_method": false}, "notes_on_the_results": {"notes": ["By Löwdin's projections, V1's d orbitals hold 3.97 electrons, and dxy + dx²−y² − (dxz + dyz)/2 − dz² is −0.04, with z along the axis of Vzz; V2's d orbitals hold 3.89 electrons, and dxy + dx²−y² − (dxz + dyz)/2 − dz² is −0.02, with z along the axis of Vzz; V3's d orbitals hold 3.91 electrons, and dxy + dx²−y² − (dxz + dyz)/2 − dz² is −0.07, with z along the axis of Vzz. These counts move charge from anions to cations, so they compare only between sites with like neighbours, and to about 0.03 electron. A positive imbalance makes Vzz more positive, but uneven p orbitals, which aren't counted, often outweigh it.", "At Ni and C, a coarser mesh of k-points may change the gradient by up to a quarter, or by 0.04 × 10²¹ V/m² where it is small.", "The remaining notes are on the crystal's structure and ground state.", "The magnetic order is undecided, since the lowest states are too close to rank with confidence. DFT often gives a metal weak moments that the real one lacks, so this one's may not be real."]}, "run_times": {"this_property": ["Our DFT code, r²SCAN single point with electric field gradients, 2 runs (10 atoms, spin-polarised): 2.0 min (3,456 k-points) and 2.5 min (1,650 k-points) on 16 vCPUs.", "Our DFT code, r²SCAN single point (10 atoms, 770 k-points, spin-polarised): 46 s on 16 vCPUs (AMD EPYC).", "Together these used 83 vCPU-minutes."]}}